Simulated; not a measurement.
{"formula": "CaAgIn", "space_group": "P-62m", "property": "plasma frequency and Fermi velocity", "method": {"name": "r²SCAN", "program": "The DFT code and BoltzTraP2 26.3.1", "known_error": "In our tests on 28 metals, its plasma frequencies missed the measured ones by 13% in the median and were mostly too high, most of all in the magnets Fe and FeSn, at 1.7 and 2.6 times the measured."}, "notes": ["BoltzTraP2 interpolated the bands from 228 irreducible k-points. The sums over the Fermi surface are at 300 K, without spin–orbit coupling. The plasma frequency is Drude's, unscreened. All electrons are taken to have one mean free path λ, which isn't calculated. Correlations that make electrons heavier are left out."], "caution": "The crystal's structure or ground state is in some doubt; see the notes after the results.", "structure": {"cell": {"a": 7.827, "c": 4.137}, "sites": [["Ca", "3f", 0.4059, 0, 0], ["Ag", "1a", 0, 0, 0], ["Ag", "2d", "1/3", "2/3", 0.5], ["In", "3g", 0.7443, 0, 0.5]], "relaxed_in": "r²SCAN", "starting_structure": "a calculated one from the Alexandria database"}, "values": {"plasma_frequency_eV": 4.73, "rms_fermi_velocity_1e5_m_per_s": 6.35, "resistivity_times_mean_free_path_1e-16_ohm_m2": 15.4, "lowest_plasma_frequency_eV": 4.22, "highest_plasma_frequency_eV": 5.6, "resistivity_times_mean_free_path_along_best_axis_1e-16_ohm_m2": 11.4, "resistivity_times_mean_free_path_along_worst_axis_1e-16_ohm_m2": 18.6}, "ground_state": {"method": "r²SCAN", "program": "dft", "energy_above_hull_meV_per_atom": 19, "magnetic_order": "none"}, "notes_on_the_results": {"notes": ["The plasma frequency is 4.22 eV in the ab plane and 5.60 along c, with a root mean square of 4.73. On their own k-mesh, these sums have 0.52 states per eV and atom at the Fermi level.", "The resistivity times λ is 18.6 × 10⁻¹⁶ Ω m² in the ab plane and 11.4 along c, with a harmonic mean of 15.4.", "The remaining notes are on the crystal's structure and ground state.", "The crystal lies 19 meV per atom above another structure of this formula, one built by analogy with a form of CaAuIn, in space group Pnma."]}, "run_times": {"this_property": ["r²SCAN single point with band energies (9 atoms, 250 k-points, bands at 42 k-points): 24 s on 4 vCPUs (AMD EPYC).", "r²SCAN single point with band energies, 4 runs (9 atoms, 250 k-points): from 15 s (bands at 108 k-points) to 34 s (bands at 320 k-points) on 16 vCPUs (AMD EPYC), summing to 92 s.", "BoltzTraP2, band interpolation and Boltzmann transport, 3 runs (9 atoms, 6 bands): from 7 s (228 irreducible k-points) to 10 s (42 irreducible k-points) on 4 vCPUs (AMD EPYC), summing to 26 s.", "Together these used 28 vCPU-minutes."]}}